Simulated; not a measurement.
{"formula": "Co4Ni7Cu", "space_group": "P-3m1", "property": "electric field gradients and quadrupole couplings", "method": {"name": "r²SCAN", "program": "dft", "known_error": "In our tests on 74 crystals, none a known magnet or with a U, 83 quadrupole couplings lay typically 10% from the measured ones, but small ones can be far off, and in four salts with nearly degenerate d orbitals Fe's Mössbauer splittings were mostly 1.6 to 3 times too large."}, "notes": ["The gradients are those of the magnetic state, whose order, uneven filling of the orbitals or slight distortion can give a site a gradient or an asymmetry that the structure's symmetry forbids.", "The remaining notes are on the crystal's structure and ground state.", "r²SCAN puts the magnetic metals Cr, Fe and Co too low in energy beside many of their compounds, so one that has been made can seem unstable, most of all where that element is among its competing phases.", "r²SCAN can give a metal moments that are too large, or that the real one lacks, and can choose the wrong order."], "caution": "Some of these results are doubtful; see the notes after them.", "values": {"sites": null}, "structure": {"cell": {"a": 2.458, "c": 24.39}, "sites": [["Co", "2d", "1/3", "2/3", 0.0833], ["Co", "2d", "1/3", "2/3", 0.3324], ["Ni", "1a", 0, 0, 0], ["Ni", "2c", 0, 0, 0.2495], ["Ni", "2d", "1/3", "2/3", 0.5853], ["Ni", "2d", "1/3", "2/3", 0.8339], ["Cu", "1b", 0, 0, 0.5]], "relaxed_in": "r²SCAN", "starting_structure": "a calculated one from the Alexandria database"}, "ground_state": {"method": "r²SCAN", "program": "dft", "energy_above_hull_meV_per_atom": 29, "magnetic_order": "ferromagnetic", "kind_of_order_is_decided_in_this_method": false}, "notes_on_the_results": {"notes": ["The gradients are for atoms at rest. Vzz is the tensor's principal value of largest size, in 10²¹ V/m², and η its asymmetry. C_Q is the size of eQVzz/h, for ⁶³Cu, which has spin 3/2 and Q = −220 mb (Stone, IAEA, INDC(NDS)-0833, 2021). A site's number counts its element's sites in the structure's order. None is given as a value, since a gradient at Cu didn't settle.", "The gradient at Cu didn't settle, since its Vzz of about −0.14 changes by 0.07 on a coarser mesh of k-points.", "Vzz at other sites: Co1 +2.92, Co2 +3.05, Ni1 −0.09, Ni2 +0.40, Ni3 −0.11, Ni4 +0.50. Vzz at Ni1, Ni2 and Ni3 is unsure, since it changes much with the k-points.", "At another element's site that isn't called unsure, a coarser mesh of k-points may change the gradient by up to a quarter, or by 0.04 × 10²¹ V/m² where it is small.", "The remaining notes are on the crystal's structure and ground state.", "The magnetic order is undecided, since the lowest states are too close to rank with confidence."]}, "run_times": {"this_property": ["r²SCAN single point with electric field gradients, 2 runs (12 atoms, spin-polarised): 54 s (800 k-points) and 1.9 min (1,764 k-points) on 16 vCPUs (AMD EPYC)."]}}